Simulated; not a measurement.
{"formula": "BiMn2O5", "space_group": "Pbam", "property": "relaxed structure and ground state", "method": {"name": "vdW-DF-cx", "program": "VASP 6.6.1", "in_general": "The crystal is relaxed with density functional theory in VASP, a plane-wave PAW code, using vdW-DF-cx, a nonlocal van der Waals functional, with spin. DFT starts from a learned potential's guess (PET-MAD or PET-OMat) where that lies near the starting structure, and from the starting structure too where the guess goes far. A few collinear magnetic orders are tried wherever a moment survives, and the relaxation keeps the starting symmetry unless such an order lowers it. All this is at 0 K, for perfectly ordered crystals, without zero-point energy, spin–orbit coupling or a Hubbard U. VASP gives the energies, forces and stresses, and our own optimiser moves the atoms and the cell, with the stress corrected for the finite cutoff.", "caveats": ["Spin–orbit coupling, which is left out, may narrow or close this gap. In our tests on 266 insulators with bismuth, pooled over methods from PBE and r²SCAN to hybrids and G₀W₀, it took 0.45 eV off the gap in the median, and up to 1.7.", "This functional's exchange is a GGA's, which makes a magnetic insulator's gap far too narrow, or closes it. In our test rev-vdW-DF2 gave NiCl₂ 1.0 eV, where HSE06 gave 4.2."]}, "notes": ["This functional's exchange is a GGA's, which makes a magnetic insulator's gap far too narrow, or closes it. In our test rev-vdW-DF2 gave NiCl₂ 1.0 eV, where HSE06 gave 4.2."], "values": {"volume_Å3_per_atom": 11.37, "density_g_per_cm3": 7.28, "formation_energy_eV_per_atom": -1.707, "band_gap_eV": 0.78, "least_direct_gap_eV": 0.8, "magnetic_order": "antiferromagnetic", "net_spin_moment_μB_per_formula_unit": 0.0, "largest_atomic_spin_moment_μB": 2.95}, "structure": {"cell": {"a": 7.438, "b": 8.57, "c": 5.708}, "sites": [["Bi", "4g", 0.1498, 0.3303, 0], ["Mn", "4e", 0, 0, 0.26], ["Mn", "4h", 0.0971, 0.6477, 0.5], ["O", "4f", 0, 0.5, 0.2845], ["O", "4g", 0.1567, 0.0531, 0], ["O", "4h", 0.1497, 0.0706, 0.5], ["O", "8i", 0.1078, 0.7973, 0.2546]], "relaxed_in": "vdW-DF-cx", "starting_structure": "a measured one from the Crystallography Open Database", "before_relaxation": {"space_group": "Pbam", "cell": {"a": 7.54, "b": 8.534, "c": 5.766}, "sites": [["Bi", "4g", 0.1597, 0.3357, 0], ["Mn", "4e", 0, 0, 0.262], ["Mn", "4h", 0.093, 0.646, 0.5], ["O", "4f", 0, 0.5, 0.281], ["O", "4g", 0.147, 0.075, 0], ["O", "4h", 0.147, 0.082, 0.5], ["O", "8i", 0.114, 0.824, 0.25]]}}, "measured": ["Measured at an unlisted temperature: a = 7.540 Å, b = 8.534 Å and c = 5.766 Å (Niizeki and Wachi, Zeitschrift für Kristallographie 127, 173, 1968; COD 9008146). The relaxed volume is 1.9% smaller. In the measured cell, the relaxed fractional coordinates put every atom within 0.24 Å of its measured place. One Mn atom's 5 nearest O in the measured crystal lie at a mean of 2.01 Å, and in the relaxed one the same atoms lie at a mean of 1.92 Å. Either the calculation or the measurement may be at fault, since published coordinates are often much less sure than the cell."], "notes_on_the_results": {"notes": ["Relaxed BiMn₂O₅: space group Pbam, 32 atoms in the primitive cell, 11.37 Å³ per atom, 7.28 g/cm³", "Neighbours: Bi has 8 O at 2.33 to 2.64 Å. Mn1 has 6 O (2 at 1.87, 2 at 1.91 and 2 at 1.94 Å) [MnO₆ octahedron, angles 80 to 97°]. Mn2 has 5 O (2 at 1.90, 2 at 1.91 and 1 at 2.00 Å) [MnO₅ square pyramid]. O1 and O2 have 2 Mn at 1.91 to 1.94 Å (100° apart) and 2 Bi at 2.38 to 2.45 Å. O3 has 3 Mn (2 at 1.87 and 1 at 2.00 Å). O4 has 2 Mn at 1.90 and 1.91 Å (126° apart) and 2 Bi at 2.33 and 2.64 Å. The shortest Mn–Mn distance is 2.74 Å, Bi–Mn 3.33 Å and Bi–Bi 3.66 Å.", "DFT ends in this structure both from the starting structure and from a learned potential's guess.", "Formation energy: −1.707 eV per atom, from rhombohedral Bi (space group R-3m), antiferromagnetic fcc Mn (space group Fm-3m, not its usual form) and O₂ molecules.", "Magnetism: antiferromagnetic, with no net moment. Spins are parallel out to 2.74 Å, and opposed in all of the Mn2–Mn2 pairs at 2.91 Å and in all of the Mn1–Mn1 pairs at 2.97 Å. The moments within atomic spheres, whose radii are about 0.4 of each atom's shortest bond and so grow with it, are Mn1 ±2.22; Mn2 ±2.95 and ±2.92 μB.", "This is the lowest state found from 34 collinear starts. On the structure relaxed from parallel spins, rougher runs with fewer k-points give the states these energies in meV per Mn, by the share of pairs that are opposed: this order (none of Mn1–Mn1 at 2.78 Å, all of Mn2–Mn2 at 2.92 Å, all of Mn1–Mn1 at 2.97 Å, all of Mn1–Mn2 at 3.58 Å and half of Mn2–Mn2 at 4.11 Å), −61; none of Mn1–Mn1 at 2.78 Å, all of Mn2–Mn2 at 2.92 Å, none of Mn1–Mn1 at 2.97 Å, all of Mn1–Mn2 at 3.58 Å and half of Mn2–Mn2 at 4.11 Å, −57; none of Mn1–Mn1 at 2.78 Å, none of Mn2–Mn2 at 2.92 Å, all of Mn1–Mn1 at 2.97 Å, all of Mn1–Mn2 at 3.58 Å and none of Mn2–Mn2 at 4.11 Å, −50; all of Mn1–Mn1 at 2.78 Å, all of Mn2–Mn2 at 2.92 Å, none of Mn1–Mn1 at 2.97 Å, half of Mn1–Mn2 at 3.58 Å and none of Mn2–Mn2 at 4.11 Å, −49; parallel, 0. With each relaxed and with the full k-points, this state lies 74 meV per Mn below parallel spins. The list leaves out further states, from −49 up.", "Band gap (vdW-DF-cx): 0.78 eV, indirect. The least direct gap is 0.80 eV. That is in the zone of the magnetic cell, which is twice as large as the crystal's primitive cell and folds its bands. Spin–orbit coupling, which is left out, may narrow or close this gap. In our tests on 266 insulators with bismuth, pooled over methods from PBE and r²SCAN to hybrids and G₀W₀, it took 0.45 eV off the gap in the median, and up to 1.7."]}, "run_times": {"this_calculation": ["The learned potential PET-OMat, first guess at the structure, which DFT may not use (32 atoms): 13 s on 4 vCPUs (AMD EPYC).", "VASP, vdW-DF-cx single point, 43 runs (spin-polarised): from 2.7 min (32 atoms, 24 k-points, light settings) to 47 min (64 atoms, 36 k-points) on 32 vCPUs, summing to 7.9 h.", "The learned potential PET-OMat, finite-difference Hessian to precondition DFT's relaxation, 8 runs: from 14 s (32 atoms) to 26 s (64 atoms) on 4 vCPUs, summing to 2.5 min.", "VASP, vdW-DF-cx relaxation, 8 runs (spin-polarised): from 15 min (32 atoms, 24 k-points, 4 steps) to 2.7 h (64 atoms, 36 k-points, 6 steps) on 32 vCPUs, summing to 10 h.", "VASP, vdW-DF-cx single point with band energies (64 atoms, 36 k-points, bands at 69 k-points, spin-polarised): 3.3 h on 32 vCPUs (AMD EPYC).", "Together these used 681 vCPU-hours."]}}